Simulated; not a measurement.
{"formula": "Ir2S3", "space_group": "Pbcn", "property": "point defect", "of": {"defect": "Pm on Ir's site"}, "method": {"name": "HSE06 supercell at one k-point, with the atoms held where r²SCAN left them after a search in PBEsol, and corrected for its size, with the 4f electrons of Pm held in the core, as many as Pm³⁺ has", "program": "VASP 6.6.1, with our DFT code for the band gap and the permittivities, our DFT code for the step to the valence-band top, and pydefect 0.10.1 for the correction", "known_error": "This sort of defect wasn't checked systematically, but donors' levels deeper than 0.1 eV were 0.3 eV from measured ones on average, and anion vacancies' 0.5 eV; any level at which the 4f shell of Pm gains or loses an electron is missing, and so is any charge that needs one. Any check of this hybrid's levels against measurement, here or in the notes, used r²SCAN's step from the supercell's highest filled level to the valence-band top. None was repeated with the hybrid's own step, which is used here. That step is calculated in our DFT code, and is taken to be the same in VASP."}, "notes": ["Charges from +2 to −2 were calculated, in a supercell of 80 atoms whose images lie 12.1 Å apart. There, at one mean-value k-point, away from Γ, VASP relaxed 13 defect structures with PBEsol, and then, with r²SCAN, the best at each charge that the defect held. A relaxation stops, often at its first step in the second functional, once it is predicted to gain under 4 meV more in the first or 8 meV in the second, and that gain is counted. One that runs out of steps may have up to 50 meV left. The size correction (after Kumagai and Oba) uses a static permittivity of 16.7 to 18.4 by axis.", "The 4f electrons of Pm are held in the core, so any band edge, level or trapping that they would bring is left out.", "An electron that might trap itself beside it wasn't sought. Only the nearest neighbours are listed, so longer bonds may be left out."], "caution": "Some of these results are doubtful; see the notes after them.", "structure": {"cell": {"a": 8.502, "b": 6.027, "c": 6.167}, "sites": [["Ir", "8d", 0.1078, 0.2493, 0.0297], ["S", "4c", 0, 0.5452, 0.25], ["S", "8d", 0.1502, 0.1093, 0.391]], "relaxed_in": "r²SCAN", "starting_structure": "a calculated one from the Materials Project"}, "values": {"host_band_gap_eV": 1.78, "stable_charges": [0], "further_charges_may_be_stable": true, "transition_levels": []}, "ground_state": {"method": "r²SCAN", "program": "our DFT code", "energy_above_hull_meV_per_atom": 0, "magnetic_order": "none"}, "notes_on_the_results": {"notes": ["VASP then ran HSE06 on three of the defect's structures and on the perfect cell, with the atoms held. Those are the states that were stable in r²SCAN or might become so, and the hybrid hasn't tested any other charge. The valence-band top is the perfect cell's highest level, moved by HSE06's own step from its k-point to the true top, and the gap of 1.8 eV is HSE06's by our DFT code. These values leave out spin–orbit coupling, which narrows the ground state's gap by 0.04 eV. The step from the perfect cell's highest filled level to the valence-band top is 0.34 eV, by two HSE06 runs in our DFT code on r²SCAN's structures: the perfect supercell at its one k-point, and the crystal's own cell on a k-mesh. Having only one k-point shifts that level, usually downwards through the exact exchange, and counting the step from it cancels that error.", "A carrier is widely spread in the hybrid. In so small a cell its exchange with itself and the size correction then make its level too deep, so that isn't settled.", "A charge of +1 isn't counted, since its last carriers are probably the band's own, which only so small a cell holds near the defect.", "As the Fermi level rises through the gap, the defect's charge seems to go from +1 to 0. (+1/0) isn't settled, and came out 0.01 eV above the valence-band top and 1.77 eV below the conduction-band bottom. No negative state was found to be stable in the gap.", "Counting from the valence-band top, the study from r²SCAN's energies, in the same gap, has no level in the gap.", "At a charge of 0, it has 6 S at 2.54 to 2.86 Å, where Ir had 6 S at 2.31 to 2.42 Å, and lies 0.6 Å off the site. At a charge of +1, with one unpaired electron and 54% of the atoms' spin on one S and three Ir, it has 6 S at 2.55 to 2.86 Å, where Ir had 6 S at 2.31 to 2.42 Å, and lies 0.6 Å off the site.", "At a charge of +1 a carrier has a wide orbital, which in so small a cell gains up to 0.10 eV too much by exchange with itself, so it may be bound that much less.", "Another form of this crystal is 1 meV per atom lower, so this one may be unstable to a distortion that this supercell can't hold.", "The remaining notes are on the crystal's structure and ground state.", "At its size, the gap in r²SCAN is typically 20 to 40% too narrow, by our tests, and can be under half the real one."]}, "run_times": {"this_property": ["Our DFT code, r²SCAN single point (20 atoms, 36 k-points): 16 s on 4 vCPUs (AMD EPYC).", "Our DFT code, HSE06 single point with band energies (20 atoms, 64 k-points, bands at 3 k-points): 4.0 min on 16 vCPUs (AMD EPYC).", "Our DFT code, r²SCAN single point with band energies (20 atoms, 64 k-points, bands at 4 k-points): 18 s on 4 vCPUs (AMD EPYC).", "Our DFT code, r²SCAN DFPT Γ-point phonons, permittivity and Born charges with their ground state (20 atoms, 72 k-points, further k-points of its own for the field's response): 2.4 min on 16 vCPUs (AMD EPYC).", "pydefect, finite-size charge corrections, 16 runs: 2 to 3 s each on 4 vCPUs, summing to 44 s.", "Our DFT code, HSE06 single point of the perfect supercell for the step to the valence-band top (80 atoms, 1 k-point): 42 s on 16 vCPUs (Intel Xeon).", "Our DFT code, HSE06 single point with band edges for the step to the valence-band top (20 atoms, 48 k-points): 38 s on 16 vCPUs (Intel Xeon).", "Its runs, timed or not, include those on the perfect crystal, and the semilocal search for the defect's structures."]}}